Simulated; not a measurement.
{"formula": "MgAl2TiO6", "space_group": "R3", "property": "infrared spectrum", "method": {"name": "r²SCAN, from the harmonic vibrations at Γ and the Born charges", "program": "dft", "known_error": "In our tests of r²SCAN on 200 measured infrared and Raman lines of 41 crystals, half of the frequencies were within 1.6% and nine in ten within 7%, soft ones worst, but no intensity was compared with a measurement."}, "notes": ["By symmetry, the optical modes are 9A + 9E, seen in both Raman and infrared spectra.", "Only a few kinds of bond are examined in naming a mode's motion, so it may also stretch others.", "The lines are at their harmonic, transverse frequencies. Stability away from Γ wasn't calculated. Intensities are areas, averaged over directions and for a mole of the formula as it's written. A relative one has the largest as 100. Brackets give the direction of the field that is absorbed. Only the main shares of the kinetic energy are given.", "The remaining notes are on the crystal's structure and ground state.", "In a wide-gap oxide of Ti, V, Nb, Ta, Mo or W, the gap in r²SCAN is typically 0 to 15% below the measured edge of absorption, by our tests."], "values": {"infrared_active_lines": 18, "strongest_line_cm-1": 528, "its_intensity_km_per_mol": 2745, "total_intensity_km_per_mol": 9776, "highest_polar_longitudinal_frequency_cm-1": 839, "lines": [{"frequency_cm-1": 249, "symmetry": "A (∥ c)", "relative_intensity": 0, "raman_active": true, "kinetic_energy": "Al 37%, Ti 32%, Mg 27%"}, {"frequency_cm-1": 300, "symmetry": "A (∥ c)", "relative_intensity": 37, "raman_active": true, "kinetic_energy": "Mg 41%, O 35%, Ti 19%"}, {"frequency_cm-1": 306, "symmetry": "E (⊥ c)", "relative_intensity": 19, "raman_active": true, "kinetic_energy": "O 38%, Ti 32%, Al 22%"}, {"frequency_cm-1": 322, "symmetry": "E (⊥ c)", "relative_intensity": 19, "raman_active": true, "kinetic_energy": "O 73%"}, {"frequency_cm-1": 359, "symmetry": "E (⊥ c)", "relative_intensity": 17, "raman_active": true, "kinetic_energy": "O 62%, Mg 21%"}, {"frequency_cm-1": 388, "symmetry": "E (⊥ c)", "relative_intensity": 9, "raman_active": true, "kinetic_energy": "Mg 35%, Al 34%, O 27%"}, {"frequency_cm-1": 389, "symmetry": "A (∥ c)", "relative_intensity": 24, "raman_active": true, "kinetic_energy": "Al 56%, O 35%", "motion": "stretches Al–O"}, {"frequency_cm-1": 425, "symmetry": "E (⊥ c)", "relative_intensity": 33, "raman_active": true, "kinetic_energy": "O 61%, Al 38%"}, {"frequency_cm-1": 460, "symmetry": "A (∥ c)", "relative_intensity": 8, "raman_active": true, "kinetic_energy": "O 61%, Al 30%", "motion": "stretches Al–O"}, {"frequency_cm-1": 474, "symmetry": "A (∥ c)", "relative_intensity": 13, "raman_active": true, "kinetic_energy": "O 80%"}, {"frequency_cm-1": 500, "symmetry": "E (⊥ c)", "relative_intensity": 36, "raman_active": true, "kinetic_energy": "O 58%, Al 23%", "motion": "stretches Al–O"}, {"frequency_cm-1": 528, "symmetry": "E (⊥ c)", "relative_intensity": 100, "raman_active": true, "kinetic_energy": "O 61%, Al 37%", "motion": "stretches Al–O"}, {"frequency_cm-1": 532, "symmetry": "A (∥ c)", "relative_intensity": 17, "raman_active": true, "kinetic_energy": "O 86%", "motion": "stretches Al–O"}, {"frequency_cm-1": 592, "symmetry": "E (⊥ c)", "relative_intensity": 14, "raman_active": true, "kinetic_energy": "O 86%", "motion": "stretches Ti–O"}, {"frequency_cm-1": 600, "symmetry": "A (∥ c)", "relative_intensity": 5, "raman_active": true, "kinetic_energy": "O 60%, Al 25%", "motion": "stretches Ti–O"}, {"frequency_cm-1": 688, "symmetry": "E (⊥ c)", "relative_intensity": 0, "raman_active": true, "kinetic_energy": "O 92%", "motion": "stretches Al–O"}, {"frequency_cm-1": 697, "symmetry": "A (∥ c)", "relative_intensity": 3, "raman_active": true, "kinetic_energy": "O 97%", "motion": "stretches Ti–O and Al–O"}, {"frequency_cm-1": 729, "symmetry": "A (∥ c)", "relative_intensity": 0, "raman_active": true, "kinetic_energy": "O 98%", "motion": "stretches Al–O"}]}, "structure": {"cell": {"a": 4.918, "c": 13.263}, "sites": [["Mg", "3a", 0, 0, 0], ["Al", "3a", 0, 0, 0.2132], ["Al", "3a", 0, 0, 0.7088], ["Ti", "3a", 0, 0, 0.5036], ["O", "9b", 0.03, 0.3474, 0.7814], ["O", "9b", 0.0552, 0.7004, 0.2782]], "relaxed_in": "r²SCAN", "starting_structure": "a calculated one from the Alexandria database"}, "ground_state": {"method": "r²SCAN", "program": "dft", "energy_above_hull_meV_per_atom": 46, "magnetic_order": "none"}, "notes_on_the_results": {"notes": ["The Born charges, as means over directions and each element's atoms, are 2.28 for Mg, 3.07 for Al, 4.67 for Ti and −2.18 for O. A line's dipole needn't follow from the mean Born charges, since their principal values run from 2.17 to 3.78 for Al and from −3.32 to −1.47 for O."]}, "run_times": {"this_property": ["r²SCAN DFPT Γ-point phonons, permittivity and Born charges with their ground state (10 atoms, 100 k-points, further k-points of its own for the field's response): 15 s on 16 vCPUs (Intel Xeon)."]}}